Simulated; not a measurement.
{"what": "The passage of one S atom through monolayer 1H-MoS₂ with two S vacancies, one in each face and as close as they can be.", "series": ["Non-metal atoms through monolayer 1H-MoS₂ with two S vacancies, one in each face and as close as they can be (the atom changes)", "S atoms through openings in monolayer 1H-MoS₂ (the opening changes)", "S atoms through sheets with two chalcogen vacancies, one in each face and as close as they can be (the sheet changes)"], "method": "Plane-wave PAW DFT in VASP 6.6.1, with Gaussian smearing of 0.01 eV, and a correction of the energy for the cell's dipole. Structures, and every value that names no other method, are from r²SCAN+rVV10 on Γ alone, at its own lattice constant. Structures, paths and vibrations are on quicker settings (450 eV, coarser grids and softer datasets), and the values under energies are single points at 500 eV. At each minimum and top the next lower total moment was tried too. So was the next higher, if the free guest and the empty sheet have that much, if moments were opposed, or if the gap for turning a spin was under 1.2 eV. Where a low-lying state had two or more unpaired electrons on separate atoms, one start with those opposed was tried as well. The values of HSE06+D3(BJ), rev-vdW-DF2, RPBE+D3(0) are single points at those structures, from r²SCAN+rVV10's lowest spin state and any of another total within 0.4 eV, and not their own minima or saddles. D3 is added by the library dftd3, with no three-body term. Each value under energies includes the change that r²SCAN+rVV10 gave on a shifted 2×2 k-mesh. The periodic cell is neutral, with one guest, and the sheet free-standing, with no substrate or field. Spin is collinear, with no spin–orbit coupling. Energies are static, with no zero-point or thermal terms, except where they say so.", "search": "The learned potential PET-MAD-S 1.6 proposed the structures: it dropped the atom on up to ten spots of each face (or of one, where they're alike) and put it at 16 random places in the sheet, all within 2.4 Å of the defect's middle, and relaxed 5 ways through, of which 1 had its minima relaxed in DFT. The minima and tops given here were then relaxed in r²SCAN+rVV10, with every atom free and the cell fixed, by our own optimiser. A hop's images were roughly relaxed across it, each with a spring to its proposed place, and its saddle was then converged with no spring. A saddle's order was tested only in the guest's own vibrations. The atom was also dropped into the widest channel in r²SCAN+rVV10 itself, and straight over the potential's best landing if that lay within the sheet and no other drop had reached it. The path is the lowest over all those hops, which may be joined through copies by symmetry. Hops that looked far lower than the highest weren't climbed. No path was tried on which the atom stays behind in place of one of the sheet's, or carries one away, so a lower route may exist.", "lab_check": "This kind missed its only measured barrier: r²SCAN+rVV10 gives 4.2 eV for H through flat graphene, four times the 1.0 eV that one lab infers for it (Sun et al., arXiv:1912.09220), perhaps of another process. H's binding to graphene is within 3% of a value inferred from its lifetime on graphite, and Si's bond in graphene's vacancy within 4% of its imaged length. Six of seven observed sites or moments are right. The exception is H on h-BN, which is seen on B in a thin film, and here rests unbonded. Nothing is checked for the chalcogenides, or for a barrier at a defect.", "known_errors": "The search can miss a lower path or minimum. Two random cases that were searched again, harder and from another seed, gave the same within 1 meV, which is too few to say how often. The cell's size is still untested for atoms. The other functionals are at the main one's lattice constant, so part of their spread is strain. In graphene and h-BN, RPBE gains about 0.8 eV for each Å by which the sheet's bonds lengthen in all, which can be most of a low barrier, and rev-vdW-DF2 a third of that. ", "definitions": "A minimum counts if the guest has pulled none of the sheet's atoms from its place and lies within 3.2 Å of the defect's axis, or else only where no other was found. A landing is the lowest such one that an atom dropped from that side relaxed into, which can lie within the sheet, or any lower one on the paths at over 2.1 Å from the middle on that side, if the way from there has the same top. A barrier is the path's top over that landing, so it leaves out the energy to get away again afterwards. The binding energy is the free atom's and the empty sheet's, less that of the deepest minimum that counts, which needn't lie on the path. A height is over the sheet's middle plane, as that lies about the atom.", "empty_sheet": {"cell": "Mo27S52", "lattice_constant_A": 3.176, "faces_are_alike": true, "widest_straight_channel_radius_to_the_nuclei_A": 1.73, "cell_moment_muB": 0, "gap_between_the_cells_levels_at_Γ_eV": {"r²SCAN+rVV10": 1.19, "HSE06+D3(BJ)": 1.69}, "about": "It was relaxed from the lowest form that an earlier search, in our DFT code, had found from starts near the plain cut. One whose atoms have hopped to other sites could be lower.", "largest_move_as_the_opening_relaxed_A": 0.19}, "free_atom_moment_muB": {"r²SCAN+rVV10": 2.0, "HSE06+D3(BJ)": 2.0, "rev-vdW-DF2": 2.0, "RPBE+D3(0)": 2.0}, "outcome": "In r²SCAN+rVV10 the top lies 3.3 eV under the free atom, so the barrier and any rate are only those of moving between two bound sites, and not of getting free. In r²SCAN+rVV10 the cell's moment is 0 μB at the upper landing and 2 at the top, so the barrier assumes that the spin changes freely on the way. In r²SCAN+rVV10 the opening holds the atom 3.9 eV more tightly than the perfect sheet's face does, so getting away costs more than passing. The guest is one of the sheet's own elements, so it can fill an empty site, or change places with one of the sheet's atoms. Only its own passage was searched, and such an exchange may be far easier, so no rate is given.", "energies": {"barrier_from_above_eV": {"r²SCAN+rVV10": 2.63, "HSE06+D3(BJ)": 2.39, "rev-vdW-DF2": 2.81, "RPBE+D3(0)": 2.73}, "binding_energy_eV": {"r²SCAN+rVV10": 5.94, "HSE06+D3(BJ)": 6.41, "rev-vdW-DF2": 5.99, "RPBE+D3(0)": 5.58}, "top_over_the_free_atom_eV": {"r²SCAN+rVV10": -3.3, "HSE06+D3(BJ)": -4.03, "rev-vdW-DF2": -3.18, "RPBE+D3(0)": -2.85}, "deepest_minimum_over_an_adatom_on_the_perfect_sheet_eV": {"r²SCAN+rVV10": -3.93, "HSE06+D3(BJ)": -4.33, "rev-vdW-DF2": -3.86, "RPBE+D3(0)": -3.55}, "top_over_an_adatom_on_the_perfect_sheet_eV": {"r²SCAN+rVV10": -1.3, "HSE06+D3(BJ)": -1.94, "rev-vdW-DF2": -1.05, "RPBE+D3(0)": -0.82}}, "agreement": {"barrier_from_above": "The 4 functionals span 0.42 eV (16% of r²SCAN+rVV10's value), and agree on the sign.", "binding_energy": "The 4 functionals span 0.83 eV (14% of r²SCAN+rVV10's value), and agree on the sign.", "top_over_the_free_atom": "The 4 functionals span 1.18 eV (36% of r²SCAN+rVV10's value), and agree on the sign."}, "the_guest's_vibrations_per_cm": {"about": "Harmonic, and negative where imaginary. The sheet is held still, so the top's lowest, which is taken as the one along the path, can be real. Those under about 100, or 200 for H, are within the noise.", "at_the_landing_from_above": [331, 335, 372], "at_the_top": [-184, 497, 498]}, "what_zero_point_energy_would_add_to_the_barrier_eV": 0.0, "landing_from_above": {"height_A": 1.62, "nearest_neighbours_A": {"Mo": [2.37, 2.37, 2.37]}, "moment_in_the_guest's_paw_sphere_muB": 0.0, "guest_bader_charge_e": -0.67, "largest_move_of_a_sheet_atom_A": 0.16, "cell_moment_muB": 0, "gap_between_the_cells_levels_at_Γ_eV": {"r²SCAN+rVV10": 1.25, "HSE06+D3(BJ)": 1.72}}, "top_of_the_path": {"height_A": 0.0, "nearest_neighbours_A": {"Mo": [2.2, 2.2, 2.2]}, "moment_in_the_guest's_paw_sphere_muB": 0.09, "guest_bader_charge_e": -0.81, "largest_move_of_a_sheet_atom_A": 0.56, "sheet_bonds_opened": ["Mo–Mo from 2.84 to 3.81 Å", "Mo–Mo from 2.84 to 3.81 Å", "Mo–Mo from 2.84 to 3.81 Å"], "cell_moment_muB": {"r²SCAN+rVV10": 2.0, "HSE06+D3(BJ)": 2.0, "rev-vdW-DF2": 2.0, "RPBE+D3(0)": 2.0}, "gap_between_the_cells_levels_at_Γ_eV": {"r²SCAN+rVV10": 1.05, "HSE06+D3(BJ)": 1.52}, "energy_of_deforming_the_sheet_alone_eV": 3.41}, "path": {"about": "From above to below, in r²SCAN+rVV10 on the quicker settings and the coarser mesh. Energies count from the landing from above, and the images' include the smearing's entropy. Images are only roughly relaxed, on springs, and can lie a few per cent over a saddle. Of two humps in a hop that mirror each other only one was climbed.", "steps": [{"minimum_eV": 0.0, "height_A": 1.62, "nearest_neighbours_A": {"Mo": [2.37, 2.37, 2.37]}}, {"hop": "climbed", "top_eV": 2.63, "images_height_A": [1.62, 1.21, 0.76, 0.0, -0.77, -1.22, -1.62], "images_eV": [0.0, 0.69, 1.95, 2.63, 1.94, 0.66, 0.0], "images_cell_moment_muB": [0.0, 0.0, 2.0, 2.0, 2.0, 0.0, 0.0]}, {"minimum_eV": 0.0, "height_A": -1.62, "nearest_neighbours_A": {"Mo": [2.37, 2.37, 2.37]}}], "crosses_this_far_from_the_axis_A": 0.0}, "structures": {"about": "Cartesian positions in Å, from r²SCAN+rVV10, of the guest and then of 24 of the sheet's atoms about its way.", "cell": [[14.29, 8.25, 0.0], [-14.29, 8.25, 0.0], [0.0, 0.0, 17.0]], "empty": ["Mo 3.12 -1.80 0.00", "Mo 1.42 0.82 0.00", "S 3.05 0.02 1.56", "S 3.05 0.02 -1.56", "Mo 4.72 0.92 0.00", "Mo -1.42 0.82 0.00", "Mo -3.15 3.62 0.00", "S -1.54 2.63 1.56", "S -1.54 2.63 -1.56", "Mo 0.00 3.60 0.00", "S 1.54 2.63 1.56", "S 1.54 2.63 -1.56", "Mo 3.15 3.62 0.00", "Mo -1.56 -4.54 0.00", "Mo -3.12 -1.80 0.00", "S -1.51 -2.65 1.56", "S -1.51 -2.65 -1.56", "Mo 1.56 -4.54 0.00", "Mo 0.00 -1.64 0.00", "S 1.51 -2.65 1.56", "S 1.51 -2.65 -1.56", "Mo -4.72 0.92 0.00", "S -3.05 0.02 1.56", "S -3.05 0.02 -1.56"], "landing_from_above": ["S 0.00 0.00 1.66", "Mo 3.14 -1.81 0.03", "Mo 1.54 0.89 0.08", "S 3.17 0.02 1.60", "S 3.08 0.00 -1.52", "Mo 4.74 0.92 0.00", "Mo -1.53 0.89 0.08", "Mo -3.17 3.65 0.00", "S -1.60 2.73 1.60", "S -1.54 2.67 -1.52", "Mo 0.00 3.63 0.03", "S 1.60 2.73 1.60", "S 1.54 2.67 -1.52", "Mo 3.17 3.65 0.00", "Mo -1.58 -4.57 0.00", "Mo -3.14 -1.81 0.03", "S -1.56 -2.75 1.60", "S -1.54 -2.67 -1.52", "Mo 1.58 -4.57 0.00", "Mo 0.00 -1.77 0.08", "S 1.56 -2.75 1.60", "S 1.54 -2.66 -1.52", "Mo -4.74 0.92 0.00", "S -3.17 0.02 1.60", "S -3.08 0.00 -1.52"], "top_of_the_path": ["S 0.00 0.00 0.00", "Mo 3.14 -1.82 0.00", "Mo 1.91 1.10 0.00", "S 3.25 0.01 1.61", "S 3.25 0.01 -1.61", "Mo 4.84 0.90 0.00", "Mo -1.91 1.10 0.00", "Mo -3.19 3.74 0.00", "S -1.63 2.81 1.61", "S -1.63 2.81 -1.61", "Mo 0.00 3.63 0.00", "S 1.63 2.81 1.61", "S 1.63 2.81 -1.61", "Mo 3.19 3.74 0.00", "Mo -1.64 -4.64 0.00", "Mo -3.14 -1.82 0.00", "S -1.62 -2.82 1.61", "S -1.62 -2.82 -1.61", "Mo 1.64 -4.63 0.00", "Mo 0.00 -2.20 0.00", "S 1.62 -2.82 1.61", "S 1.62 -2.82 -1.61", "Mo -4.84 0.90 0.00", "S -3.25 0.01 1.61", "S -3.25 0.01 -1.61"]}, "run_times": ["r²SCAN+rVV10 relaxations of the perfect sheet's unit in VASP, at eight lattice constants (3 atoms): 1,317 s on 8 vCPUs (AMD EPYC).", "r²SCAN+rVV10 relaxation in VASP, with any trials of other spin states, 6 runs (79 to 80 atoms): 846 to 14,488 s each on 32 vCPUs (AMD EPYC, Intel Xeon).", "a search for resting places and paths, by the learned potential PET-MAD-S 1.6 (80 atoms): 830 s on 8 vCPUs (AMD EPYC).", "r²SCAN+rVV10 relaxation of one image across its path, in VASP, 6 runs (80 atoms): 3,122 to 5,354 s each on 16 vCPUs (AMD EPYC).", "r²SCAN+rVV10 search for a saddle in VASP, with the guest's vibrations and any trials of other spin states there (80 atoms): 7,521 s on 32 vCPUs (AMD EPYC).", "single points in VASP, with any trials of other spin states, by r²SCAN+rVV10, rev-vdW-DF2, RPBE+D3(0), 3 runs (79 to 80 atoms): 4,442 to 16,547 s each on 16 vCPUs (AMD EPYC, Intel Xeon).", "single points in VASP, with any trials of other spin states, by r²SCAN+rVV10, HSE06+D3(BJ), 3 runs (79 to 80 atoms): 3,960 to 12,167 s each on 32 vCPUs (AMD EPYC, Intel Xeon).", "single points in VASP, with any trials of other spin states, by r²SCAN+rVV10 (79 atoms): 29,672 s on 16 vCPUs (Intel Xeon).", "the guest's vibrations by finite differences, in r²SCAN+rVV10, in VASP (80 atoms): 1,099 s on 16 vCPUs (AMD EPYC).", "single points in VASP, with any trials of other spin states, by r²SCAN+rVV10, rev-vdW-DF2, RPBE+D3(0) (1 atoms): 748 s on 8 vCPUs (AMD EPYC).", "single points in VASP, with any trials of other spin states, by r²SCAN+rVV10, HSE06+D3(BJ) (1 atoms): 531 s on 8 vCPUs (AMD EPYC).", "single points in VASP, with any trials of other spin states, by r²SCAN+rVV10 (1 atoms): 139 s on 8 vCPUs (AMD EPYC)."]}